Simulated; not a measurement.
{"formula": "Mo3SnN", "space_group": "Pm-3m", "property": "Bader charges", "method": {"name": "r²SCAN, with Bader's analysis of the density", "program": "our DFT code", "known_error": "In our tests on over 100 crystals, our DFT code's and VASP's mean charges of an element differed by 0.01 e in the median, and by about 0.3 e at most, in perchlorates, where our DFT code's match a calculation with all the electrons."}, "notes": ["A Bader charge is not an oxidation state: in a salt it's usually smaller, and in an alloy it also counts how the atoms share the space.", "Our own script averages the atoms' charges, and gives any maximum of the density on a bond between two like atoms of a non-metal or metalloid to those atoms.", "Electrons between the atoms, as in an electride, count as an atom's unless the density has a maximum there.", "The values leave out spin–orbit coupling."], "values": {"mean_charges_e": {"Mo": 0.62, "Sn": -0.26, "N": -1.59}, "mean_basin_volumes_Å3": {"Mo": 14.9, "Sn": 19.3, "N": 8.3}}, "structure": {"cell": {"a": 4.164}, "sites": [["Mo", "3c", 0, 0.5, 0.5], ["Sn", "1a", 0, 0, 0], ["N", "1b", 0.5, 0.5, 0.5]], "relaxed_in": "r²SCAN", "starting_structure": "a calculated one from the Open Quantum Materials Database"}, "ground_state": {"method": "r²SCAN", "program": "our DFT code", "energy_above_hull_meV_per_atom": 131, "magnetic_order": "none"}, "run_times": {"this_property": ["Our DFT code, r²SCAN single point with Bader charges (5 atoms, 1,372 k-points): 6 s on 4 vCPUs (AMD EPYC)."]}}